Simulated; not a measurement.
{"formula": "Na3BiO(OH)4·2H2O", "space_group": "P-1", "property": "band gap", "method": {"name": "HSE06, without phonons or spin–orbit coupling, but for the values that name the coupling", "program": "dft", "known_error": "In our tests on 56 compounds of Tl, Pb or Bi, HSE06 without spin–orbit coupling missed the measured gap by 0.5 eV on average, and was usually too wide."}, "notes": ["HSE06's band edges were sought on its k-mesh, at points where the ground state's bands lie at or near their edges, and where its own levels pointed to a narrower gap. So a place that symmetry doesn't fix is usually taken from those bands, and is only rough.", "The change that spin–orbit coupling makes to the gap is from HSE06 made self-consistent with it.", "In our tests on 16 gaps under 4 eV, HSE06 with the coupling was 0.2 eV narrower than measured on average, and it can be 1 eV narrower in an ionic crystal.", "Coordinates of k are in the reciprocal axes of the conventional cell."], "values": {"band_gap_eV": 5.41, "gap_type": "indirect", "valence_top_at": "zone-boundary point k = (0.5, 0, 0)", "conduction_bottom_at": "near k = (0.04, 0.4, 0.29)", "least_direct_gap_eV": 5.48, "least_direct_gap_at": "near k = (0.06, 0.43, 0.26)", "band_gap_with_spin_orbit_eV": 5.06, "least_direct_gap_with_spin_orbit_eV": 5.14}, "structure": {"cell": {"a": 6.748, "b": 7.412, "c": 8.024, "alpha": 89.28, "beta": 92.54, "gamma": 64.21}, "sites": [["Na", "2i", 0.0502, 0.1243, 0.3705], ["Na", "2i", 0.2069, 0.3846, 0.633], ["Na", "2i", 0.3075, 0.6384, 0.3584], ["Bi", "2i", 0.4643, 0.8891, 0.6796], ["O", "2i", 0.0886, 0.1228, 0.6565], ["O", "2i", 0.1297, 0.1111, 0.084], ["O", "2i", 0.1808, 0.3794, 0.3502], ["O", "2i", 0.255, 0.701, 0.0655], ["O", "2i", 0.2569, 0.3805, 0.924], ["O", "2i", 0.3305, 0.6419, 0.6597], ["O", "2i", 0.431, 0.8774, 0.4218], ["H", "2i", 0.027, 0.8236, 0.9642], ["H", "2i", 0.0491, 0.1481, 0.7712], ["H", "2i", 0.1273, 0.4127, 0.2351], ["H", "2i", 0.1825, 0.9645, 0.0751], ["H", "2i", 0.2482, 0.496, 0.9931], ["H", "2i", 0.2218, 0.2873, 0.9894], ["H", "2i", 0.3224, 0.618, 0.7776], ["H", "2i", 0.404, 0.6838, 0.0514]], "relaxed_in": "r²SCAN+rVV10", "starting_structure": "a calculated one from the Materials Project"}, "ground_state": {"method": "r²SCAN+rVV10", "program": "dft", "energy_above_hull_meV_per_atom": 0, "band_gap_eV": 4.57, "band_gap_with_spin_orbit_eV": 4.24, "magnetic_order": "none"}, "run_times": {"this_property": ["HSE06 single point with band energies, 2 runs (38 atoms): 24 s (12 k-points, bands at 5 k-points) and 38 s (18 k-points, bands at 8 k-points) on 16 vCPUs (AMD EPYC).", "HSE06+SOC single point with band energies (38 atoms, 12 k-points, bands at 5 k-points): 2.2 min on 32 vCPUs (AMD EPYC).", "Together these used 89 vCPU-minutes."]}}